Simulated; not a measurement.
{"material": "amorphous Al₀.₉B₀.₁O₁.₅ on 4H-SiC", "family": "amorphous insulators on GaN and silicon carbide", "design": {"channel": "4H-SiC", "host": "Al", "guest": "B", "share": 0.1, "nitrogen": 0}, "what": "one cell of amorphous Al₀.₉B₀.₁O₁.₅", "formula": "Al45B5O75", "method": "Quenched from the melt with the learned potential PET-MAD, which also gave the vibrations, and relaxed with its cell in r²SCAN (our DFT code). The gap with vibrations is from one snapshot, so its difference from the gap at rest is noisy. A gap is at Γ. It passes over one filled level for every 20 anions, and up to as many empty ones that are spread over fewer than ten atoms. Our DFT code is version 0.2.0, and VASP is version 6.6.1, in our patched build r10. PET-MAD gives forces in two ways, as the gradient of its energy and by a quicker direct prediction, which needn't agree with it. This cell was quenched with the gradient, and the glasses in the method's own check against measurements with the direct forces. The optical permittivity is from r²SCAN in VASP.", "check_against_measurements": {"summary": "Barriers for holes were compared with 18 photoemission values from three groups, mostly of simple oxides on GaN. A change of insulator within one group's values was 0.63 eV off, against 1.03 eV for predicting no change, but among the metal oxides alone it was hardly better than predicting no change. Barriers for electrons failed the same check (1.6 eV off, no better than no change), and oxynitrides, the interface's own dipole and the other properties are unchecked.", "properties": {"barrier for holes": {"bar": "missed, with an error in a change of 0.63 eV, where 0.5 was allowed and predicting no change gives 1.03", "least_change_taken_as_resolved": "0.65 eV"}}, "failed": {"barrier for electrons": "an error in a change of 1.63 eV, against a bar of 0.50 and 1.60 for predicting no change"}}, "known_limit": "Against 12 measured cases on GaN and SiC, ten of this method's conduction edges were within about 0.8 eV, as often high as low. MgO's was about 3 eV too low, and that of an oxide of Al and Ti 1.5 eV too high. So a change in the barrier for electrons between insulators was no better than predicting none.", "caveats": ["By our own rule, a cell is partly crystallised if its cations' strongest Bragg peak is over half a perfect crystal's. Glassy ones have 0.15 to 0.4 of it, and some lie between.", "The hybrid's gaps of these glasses can miss those of real films by about 2 eV either way. Silica's is 9.9 eV against a measured 8.9 (Afanas'ev and Stesmans, 2000), and MgO's barriers on GaN are 2.3 eV for holes and 0.1 for electrons, against a measured 1.2 and 2.8 (Supardan and colleagues, 2019)."], "quench_ps": 13.8, "partly_crystallised": false, "density_g_cm3": 2.791, "optical_permittivity_zz": 2.569, "gap_ev": {"r2scan": 4.465, "hse06": 5.558, "dielectric_dependent_pbe0": 7.707, "dielectric_dependent_pbe0_with_vibrations": 7.533}, "cations": {"Al": {"anions_around": 4.422, "median_bond_angstrom": 1.799}, "B": {"anions_around": 3.2, "median_bond_angstrom": 1.396}}, "largest_force_left_ev_angstrom": 0.016, "structure_from_learned_potential": {"lattice_angstrom": [[11.388, 0.0, 0.0], [0.0, 11.388, 0.0], [0.0, 0.0, 11.388]], "sites_fractional": [["Al", 0.6437, 0.6471, 0.3583], ["O", 0.1797, 0.7337, 0.6055], ["O", 0.1246, 0.2905, 0.8768], ["O", 0.4767, 0.0879, 0.8316], ["Al", 0.5411, 0.6699, 0.9427], ["O", 0.9504, 0.6812, 0.3576], ["O", 0.4786, 0.4961, 0.6745], ["Al", 0.724, 0.5562, 0.8147], ["O", 0.1615, 0.0568, 0.5278], ["B", 0.5748, 0.239, 0.5985], ["Al", 0.0514, 0.8544, 0.9158], ["O", 0.2778, 0.9018, 0.6874], ["O", 0.2038, 0.6377, 0.3665], ["Al", 0.3348, 0.3916, 0.11], ["O", 0.8135, 0.2493, 0.7245], ["Al", 0.1779, 0.216, 0.0021], ["O", 0.0091, 0.3773, 0.7164], ["O", 0.834, 0.0917, 0.0871], ["O", 0.1029, 0.598, 0.17], ["O", 0.7847, 0.0106, 0.3002], ["O", 0.8303, 0.0274, 0.6018], ["Al", 0.5331, 0.9936, 0.5643], ["O", 0.1662, 0.8634, 0.418], ["B", 0.867, 0.7549, 0.3937], ["O", 0.6065, 0.3292, 0.6718], ["Al", 0.3997, 0.0216, 0.9784], ["O", 0.6023, 0.4617, 0.8376], ["O", 0.0763, 0.512, 0.9344], ["Al", 0.8299, 0.9946, 0.9674], ["O", 0.3308, 0.4386, 0.9627], ["Al", 0.4138, 0.8423, 0.7595], ["Al", 0.7748, 0.3159, 0.8619], ["O", 0.2683, 0.1827, 0.7209], ["Al", 0.4364, 0.8103, 0.2619], ["Al", 0.7573, 0.1042, 0.7017], ["O", 0.9154, 0.4619, 0.2748], ["Al", 0.4952, 0.4106, 0.9513], ["Al", 0.0328, 0.9202, 0.382], ["O", 0.591, 0.1624, 0.2532], ["O", 0.5179, 0.7791, 0.0426], ["Al", 0.5239, 0.6516, 0.6457], ["Al", 0.8875, 0.3512, 0.6211], ["Al", 0.2495, 0.6286, 0.2204], ["O", 0.3836, 0.6586, 0.5674], ["O", 0.8982, 0.2992, 0.9652], ["Al", 0.2081, 0.1931, 0.2427], ["O", 0.8371, 0.4601, 0.8387], ["Al", 0.1599, 0.3198, 0.7148], ["O", 0.1044, 0.2348, 0.3515], ["Al", 0.6078, 0.1131, 0.9075], ["O", 0.7011, 0.669, 0.9149], ["O", 0.8622, 0.5886, 0.0819], ["O", 0.2683, 0.67, 0.9455], ["O", 0.9045, 0.8573, 0.4474], ["B", 0.712, 0.5498, 0.5774], ["O", 0.0251, 0.9506, 0.2275], ["Al", 0.9146, 0.0683, 0.2375], ["O", 0.1493, 0.2816, 0.5637], ["Al", 0.8418, 0.2454, 0.1001], ["O", 0.529, 0.5435, 0.0369], ["O", 0.3192, 0.7542, 0.1723], ["O", 0.477, 0.3238, 0.0838], ["Al", 0.9733, 0.3335, 0.3439], ["O", 0.6739, 0.5641, 0.2318], ["Al", 0.8128, 0.7222, 0.0078], ["O", 0.3517, 0.5156, 0.1968], ["Al", 0.2045, 0.3479, 0.4334], ["Al", 0.2615, 0.7412, 0.471], ["O", 0.1272, 0.1173, 0.108], ["O", 0.7315, 0.3508, 0.143], ["O", 0.5571, 0.0271, 0.0244], ["O", 0.7503, 0.7484, 0.3776], ["O", 0.3703, 0.8897, 0.8979], ["O", 0.3738, 0.8465, 0.3984], ["O", 0.1113, 0.8149, 0.7841], ["O", 0.9299, 0.2783, 0.4908], ["O", 0.5601, 0.907, 0.2328], ["O", 0.5278, 0.4054, 0.2927], ["O", 0.3152, 0.1584, 0.9586], ["O", 0.6387, 0.9856, 0.454], ["O", 0.7351, 0.0478, 0.8489], ["B", 0.181, 0.813, 0.6913], ["Al", 0.0552, 0.1668, 0.4877], ["O", 0.9181, 0.2289, 0.2338], ["Al", 0.4372, 0.3426, 0.404], ["Al", 0.2693, 0.054, 0.6341], ["Al", 0.9947, 0.3909, 0.8733], ["O", 0.0896, 0.4422, 0.3917], ["O", 0.2117, 0.3074, 0.1273], ["O", 0.5186, 0.2542, 0.4974], ["Al", 0.8108, 0.988, 0.458], ["Al", 0.2322, 0.5334, 0.8883], ["O", 0.4514, 0.3344, 0.813], ["O", 0.687, 0.6188, 0.6784], ["O", 0.9609, 0.9719, 0.9063], ["O", 0.6072, 0.1252, 0.6374], ["O", 0.9635, 0.0611, 0.4101], ["O", 0.9612, 0.7345, 0.9652], ["O", 0.5217, 0.8674, 0.6527], ["O", 0.3147, 0.2793, 0.3318], ["O", 0.6551, 0.2551, 0.9334], ["Al", 0.5123, 0.5442, 0.2006], ["Al", 0.2984, 0.8077, 0.0196], ["O", 0.3316, 0.4249, 0.4924], ["O", 0.6261, 0.5801, 0.4968], ["Al", 0.6311, 0.0279, 0.3049], ["O", 0.149, 0.8628, 0.0346], ["Al", 0.5881, 0.2976, 0.1934], ["O", 0.504, 0.6729, 0.296], ["Al", 0.797, 0.4904, 0.1849], ["Al", 0.6051, 0.8939, 0.0847], ["Al", 0.1723, 0.9733, 0.1491], ["Al", 0.0172, 0.6088, 0.0417], ["O", 0.2415, 0.0461, 0.286], ["O", 0.7984, 0.4714, 0.5752], ["O", 0.7555, 0.8663, 0.0384], ["O", 0.4824, 0.6993, 0.7969], ["O", 0.2386, 0.4679, 0.7339], ["Al", 0.2781, 0.9767, 0.4186], ["O", 0.3293, 0.958, 0.0993], ["Al", 0.0477, 0.5722, 0.3226], ["O", 0.3857, 0.0393, 0.5296], ["Al", 0.3356, 0.5156, 0.6165], ["Al", 0.3772, 0.2024, 0.8242], ["B", 0.5331, 0.4031, 0.7391]]}, "structure_after_r2scan": {"lattice_angstrom": [[11.352, 0.004, -0.16], [0.004, 11.58, 0.201], [-0.16, 0.201, 11.177]], "sites_fractional": [["Al", 0.6381, 0.6543, 0.3554], ["O", 0.1939, 0.7345, 0.6149], ["O", 0.1279, 0.2897, 0.8724], ["O", 0.4811, 0.0924, 0.8373], ["Al", 0.5469, 0.6761, 0.9432], ["O", 0.9469, 0.6805, 0.3581], ["O", 0.4769, 0.4858, 0.6764], ["Al", 0.722, 0.5506, 0.8227], ["O", 0.1664, 0.0586, 0.5264], ["B", 0.584, 0.2463, 0.6158], ["Al", 0.0504, 0.8582, 0.907], ["O", 0.2863, 0.906, 0.6858], ["O", 0.1983, 0.64, 0.3711], ["Al", 0.3267, 0.3937, 0.1157], ["O", 0.8238, 0.2406, 0.7176], ["Al", 0.1785, 0.2109, 0.0], ["O", 0.0087, 0.3794, 0.7081], ["O", 0.8344, 0.0894, 0.0834], ["O", 0.0982, 0.5944, 0.1688], ["O", 0.7831, 0.0121, 0.2969], ["O", 0.8402, 0.0211, 0.6034], ["Al", 0.5405, 0.0081, 0.5694], ["O", 0.1664, 0.8653, 0.426], ["B", 0.8662, 0.7543, 0.3953], ["O", 0.6149, 0.3239, 0.7047], ["Al", 0.4067, 0.0127, 0.9904], ["O", 0.5959, 0.4639, 0.8532], ["O", 0.0692, 0.5096, 0.927], ["Al", 0.8354, 0.9921, 0.9689], ["O", 0.319, 0.4511, 0.9662], ["Al", 0.4222, 0.8475, 0.7623], ["Al", 0.7752, 0.3079, 0.8489], ["O", 0.2737, 0.1838, 0.7223], ["Al", 0.4259, 0.8219, 0.2442], ["Al", 0.7699, 0.0969, 0.7022], ["O", 0.908, 0.464, 0.2778], ["Al", 0.4779, 0.4273, 0.9573], ["Al", 0.0331, 0.9205, 0.3829], ["O", 0.5868, 0.1666, 0.2555], ["O", 0.534, 0.7798, 0.0455], ["Al", 0.5238, 0.6349, 0.6439], ["Al", 0.8879, 0.3473, 0.611], ["Al", 0.2445, 0.6231, 0.2261], ["O", 0.3869, 0.6514, 0.5603], ["O", 0.902, 0.2963, 0.9599], ["Al", 0.2079, 0.1903, 0.2427], ["O", 0.8325, 0.4518, 0.8285], ["Al", 0.1593, 0.3204, 0.7117], ["O", 0.1027, 0.2334, 0.346], ["Al", 0.6158, 0.1077, 0.912], ["O", 0.7037, 0.6686, 0.9123], ["O", 0.8611, 0.587, 0.0767], ["O", 0.2476, 0.6771, 0.927], ["O", 0.906, 0.8556, 0.446], ["B", 0.7077, 0.5417, 0.5738], ["O", 0.0244, 0.951, 0.2255], ["Al", 0.9134, 0.072, 0.2334], ["O", 0.1477, 0.2779, 0.5617], ["Al", 0.8213, 0.2439, 0.0853], ["O", 0.5165, 0.5542, 0.0394], ["O", 0.314, 0.7396, 0.1604], ["O", 0.47, 0.332, 0.0864], ["Al", 0.97, 0.3309, 0.3336], ["O", 0.6702, 0.5704, 0.2315], ["Al", 0.8173, 0.7233, 0.0047], ["O", 0.345, 0.511, 0.2061], ["Al", 0.2034, 0.3436, 0.4292], ["Al", 0.2634, 0.7414, 0.4711], ["O", 0.1264, 0.1142, 0.1065], ["O", 0.7239, 0.3576, 0.1417], ["O", 0.5657, 0.0206, 0.0309], ["O", 0.7481, 0.7479, 0.3846], ["O", 0.3748, 0.8871, 0.9043], ["O", 0.3706, 0.847, 0.3903], ["O", 0.1059, 0.8385, 0.7694], ["O", 0.9288, 0.2741, 0.483], ["O", 0.5653, 0.9056, 0.2381], ["O", 0.528, 0.4082, 0.2967], ["O", 0.3164, 0.1467, 0.9676], ["O", 0.6424, 0.9928, 0.4577], ["O", 0.7363, 0.0405, 0.8481], ["B", 0.1869, 0.8216, 0.6893], ["Al", 0.0551, 0.1641, 0.4853], ["O", 0.9091, 0.2311, 0.2241], ["Al", 0.4365, 0.3464, 0.4079], ["Al", 0.2773, 0.0597, 0.6344], ["Al", 0.9929, 0.3874, 0.8674], ["O", 0.0911, 0.438, 0.3815], ["O", 0.2096, 0.3025, 0.1233], ["O", 0.522, 0.275, 0.5175], ["Al", 0.8131, 0.986, 0.4577], ["Al", 0.2209, 0.5388, 0.8783], ["O", 0.4464, 0.3357, 0.828], ["O", 0.6856, 0.6043, 0.6786], ["O", 0.9612, 0.9747, 0.8999], ["O", 0.6199, 0.132, 0.64], ["O", 0.9653, 0.0593, 0.4066], ["O", 0.9651, 0.7348, 0.9592], ["O", 0.5327, 0.8953, 0.6723], ["O", 0.3161, 0.2769, 0.334], ["O", 0.6819, 0.2381, 0.9497], ["Al", 0.5054, 0.5503, 0.2037], ["Al", 0.2886, 0.8004, 0.0114], ["O", 0.3274, 0.4236, 0.4894], ["O", 0.618, 0.5789, 0.4944], ["Al", 0.6293, 0.0305, 0.3036], ["O", 0.1519, 0.8745, 0.0275], ["Al", 0.5847, 0.3037, 0.1977], ["O", 0.4975, 0.68, 0.2896], ["Al", 0.7889, 0.4929, 0.1833], ["Al", 0.6199, 0.8894, 0.0939], ["Al", 0.1722, 0.9725, 0.151], ["Al", 0.0153, 0.6039, 0.0344], ["O", 0.2433, 0.0462, 0.2859], ["O", 0.791, 0.4623, 0.5648], ["O", 0.7669, 0.8629, 0.0422], ["O", 0.4849, 0.6999, 0.7914], ["O", 0.2349, 0.4688, 0.7285], ["Al", 0.2814, 0.9747, 0.4215], ["O", 0.3427, 0.9425, 0.1188], ["Al", 0.0379, 0.5694, 0.3215], ["O", 0.3911, 0.0452, 0.5265], ["Al", 0.3328, 0.5126, 0.6116], ["Al", 0.3787, 0.2011, 0.8343], ["B", 0.5316, 0.4003, 0.7553]]}, "run_times": ["r²SCAN and HSE06 on the channel's crystal in our DFT code (8 atoms): 8 s on 16 vCPUs (Intel Xeon).", "melt and quench of the insulator on the channel with PET-MAD, 10 runs (300 atoms): 664 to 3,143 s each on 16 vCPUs (AMD EPYC, Intel Xeon).", "r²SCAN relaxation of the stack in our DFT code, 10 runs (396 atoms): 184 to 612 s each on 16 vCPUs (Intel Xeon).", "melt, quench and vibrations of the glass with PET-MAD, on its energy's gradient, 6 runs (125 atoms): 2,302 to 2,763 s each on 4 vCPUs (Intel Xeon).", "r²SCAN relaxation of the glass in our DFT code, 6 runs (125 atoms): 139 to 656 s each on 16 vCPUs (AMD EPYC).", "levels of the glass in our DFT code, once with HSE06 and twice with dielectric-dependent PBE0, 6 runs (125 atoms): 129 to 188 s each on 16 vCPUs (AMD EPYC)."]}